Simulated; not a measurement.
{"material": "amorphous Hf₀.₉Si₀.₁O₂ on Ga₂AsP", "family": "amorphous insulators on silicon, germanium and other cubic channels", "design": {"channel": "Ga2AsP", "host": "Hf", "guest": "Si", "share": 0.1, "nitrogen": 0}, "what": "one cell of amorphous Hf₀.₉Si₀.₁O₂", "formula": "Hf30O66Si3", "method": "Quenched from the melt with the learned potential PET-MAD, which also gave the vibrations, and relaxed with its cell in r²SCAN (our DFT code). The gap with vibrations is from one snapshot, so its difference from the gap at rest is noisy. A gap is at Γ. It passes over one filled level for every 20 anions, and up to as many empty ones that are spread over fewer than ten atoms. The optical permittivity is from r²SCAN in VASP.", "check_against_measurements": {"summary": "This method failed its check, against internal photoemission from one group on 12 channels and photoemission from seven groups on silicon. Between channels, a change in the insulator's conduction edge over the channel's valence edge was 0.68 eV off (root mean square), where 0.5 was allowed and predicting no change gives 0.70. A change of insulator was 0.69 eV off for electrons, against 0.64, and 0.87 for holes, against 0.92. Without silica, both were about twice as far off as predicting no change. Against internal photoemission, the conduction edges of insulators other than silica lay 0.5 eV too low on silicon, on average, and 0.5 eV too high on germanium. Barriers for holes were 0.7 eV too high on average, and Al₂O₃'s and HfO₂'s on silicon 0.9 to 2.3 eV too high. Nine of the alloy channels weren't compared, SiGe among them. The channel's gap, which the barrier for electrons subtracts, is unchecked, as are the density, the permittivity and the bonds.", "properties": {}}, "caveats": ["By our own rule, a cell is partly crystallised if its cations' strongest Bragg peak is over half a perfect crystal's. Glassy ones have 0.15 to 0.4 of it, and some lie between.", "The hybrid's gaps of these glasses can miss those of real films by about 2 eV either way. Silica's is 9.9 eV against a measured 8.9 (Afanas'ev and Stesmans, 2000)."], "quench_ps": 13.8, "partly_crystallised": false, "density_g_cm3": 7.802, "optical_permittivity_zz": 3.633, "gap_ev": {"r2scan": 4.929, "hse06": 6.031, "dielectric_dependent_pbe0": 7.033, "dielectric_dependent_pbe0_with_vibrations": 6.776}, "cations": {"Hf": {"anions_around": 6.133, "median_bond_angstrom": 2.09}, "Si": {"anions_around": 4.0, "median_bond_angstrom": 1.627}}, "largest_force_left_ev_angstrom": 0.046, "structure_from_learned_potential": {"lattice_angstrom": [[11.139, 0.0, 0.0], [0.0, 11.139, 0.0], [0.0, 0.0, 11.139]], "sites_fractional": [["O", 0.7815, 0.9527, 0.2506], ["Hf", 0.1952, 0.0774, 0.8879], ["Hf", 0.1586, 0.1368, 0.182], ["O", 0.4902, 0.6724, 0.3545], ["O", 0.1086, 0.3414, 0.4555], ["O", 0.7911, 0.2147, 0.7337], ["O", 0.8877, 0.4226, 0.3193], ["Hf", 0.3431, 0.1294, 0.4494], ["O", 0.5313, 0.3684, 0.6115], ["O", 0.463, 0.5208, 0.7484], ["Hf", 0.246, 0.4615, 0.4701], ["O", 0.8224, 0.3045, 0.1238], ["O", 0.6123, 0.6058, 0.1348], ["O", 0.2887, 0.7729, 0.2733], ["O", 0.2266, 0.3487, 0.7547], ["Hf", 0.1975, 0.9485, 0.6335], ["O", 0.4874, 0.7752, 0.5707], ["O", 0.8257, 0.8796, 0.8046], ["Hf", 0.9676, 0.2665, 0.3728], ["O", 0.7845, 0.3739, 0.5807], ["O", 0.2659, 0.5724, 0.8699], ["Hf", 0.1362, 0.2474, 0.622], ["O", 0.6263, 0.1244, 0.2458], ["O", 0.8791, 0.9835, 0.4536], ["Hf", 0.9552, 0.4274, 0.1217], ["O", 0.1126, 0.1044, 0.7304], ["O", 0.177, 0.0955, 0.5174], ["O", 0.0628, 0.6591, 0.7847], ["Hf", 0.4073, 0.3297, 0.7624], ["O", 0.779, 0.2207, 0.3896], ["Hf", 0.3444, 0.7478, 0.4496], ["Si", 0.5126, 0.5155, 0.6098], ["O", 0.3356, 0.1857, 0.8545], ["O", 0.188, 0.6301, 0.4202], ["O", 0.559, 0.9216, 0.7662], ["O", 0.9249, 0.5938, 0.5231], ["O", 0.238, 0.7726, 0.6017], ["Hf", 0.6757, 0.8346, 0.8797], ["O", 0.9437, 0.7754, 0.2019], ["O", 0.5093, 0.1663, 0.0192], ["O", 0.6351, 0.5742, 0.556], ["Hf", 0.8527, 0.9221, 0.6357], ["Hf", 0.1153, 0.4848, 0.8052], ["O", 0.3482, 0.9416, 0.4783], ["O", 0.5292, 0.352, 0.1564], ["Hf", 0.631, 0.9767, 0.1349], ["Hf", 0.6903, 0.2948, 0.2384], ["O", 0.3293, 0.9982, 0.9895], ["Hf", 0.1896, 0.739, 0.8933], ["Si", 0.4481, 0.2919, 0.0487], ["O", 0.0067, 0.1126, 0.2874], ["Hf", 0.7757, 0.6883, 0.162], ["O", 0.5948, 0.9129, 0.4182], ["O", 0.3194, 0.4482, 0.3013], ["Hf", 0.7909, 0.5094, 0.4504], ["O", 0.6366, 0.4369, 0.341], ["O", 0.0893, 0.5435, 0.2066], ["O", 0.1808, 0.9024, 0.8209], ["O", 0.9935, 0.3585, 0.728], ["O", 0.3637, 0.0121, 0.6981], ["Hf", 0.4483, 0.5943, 0.9283], ["Hf", 0.5017, 0.5277, 0.2429], ["O", 0.5971, 0.6755, 0.8816], ["Hf", 0.647, 0.2234, 0.6212], ["O", 0.7009, 0.0432, 0.5933], ["Hf", 0.6322, 0.7415, 0.4597], ["O", 0.4566, 0.387, 0.9318], ["Hf", 0.2292, 0.4415, 0.1409], ["Hf", 0.1139, 0.7145, 0.2504], ["O", 0.7512, 0.6608, 0.3449], ["Hf", 0.3173, 0.8632, 0.1149], ["Hf", 0.0702, 0.6871, 0.5705], ["Hf", 0.5103, 0.9542, 0.5952], ["O", 0.5222, 0.1314, 0.5017], ["O", 0.0866, 0.4375, 0.9902], ["O", 0.0558, 0.8093, 0.4007], ["O", 0.375, 0.5433, 0.0978], ["Hf", 0.9648, 0.9311, 0.301], ["O", 0.7543, 0.7947, 0.5788], ["O", 0.148, 0.952, 0.1966], ["Hf", 0.4726, 0.0566, 0.8722], ["O", 0.1513, 0.5233, 0.6199], ["O", 0.3072, 0.1453, 0.2842], ["O", 0.0874, 0.3115, 0.2123], ["O", 0.3964, 0.5496, 0.5276], ["Hf", 0.7158, 0.0455, 0.398], ["O", 0.0973, 0.1348, 0.0152], ["O", 0.1606, 0.7511, 0.0667], ["O", 0.4826, 0.8976, 0.1692], ["O", 0.3113, 0.288, 0.5521], ["O", 0.5381, 0.1913, 0.7572], ["O", 0.368, 0.7591, 0.963], ["O", 0.8616, 0.5661, 0.0754], ["Si", 0.8828, 0.2958, 0.6592], ["O", 0.6241, 0.994, 0.959], ["O", 0.9564, 0.216, 0.558], ["O", 0.7201, 0.8235, 0.061], ["O", 0.3054, 0.2855, 0.0877], ["O", 0.0249, 0.866, 0.6271]]}, "structure_after_r2scan": {"lattice_angstrom": [[10.863, -0.255, 0.115], [-0.255, 11.593, -0.028], [0.115, -0.028, 10.983]], "sites_fractional": [["O", 0.7992, 0.9693, 0.2417], ["Hf", 0.1867, 0.0675, 0.8918], ["Hf", 0.163, 0.1508, 0.1842], ["O", 0.4789, 0.6675, 0.3571], ["O", 0.1249, 0.3326, 0.4656], ["O", 0.7827, 0.2289, 0.7322], ["O", 0.8903, 0.417, 0.321], ["Hf", 0.3475, 0.1207, 0.4526], ["O", 0.5516, 0.3639, 0.6091], ["O", 0.4771, 0.5094, 0.7521], ["Hf", 0.2389, 0.4757, 0.4703], ["O", 0.8079, 0.3082, 0.1239], ["O", 0.603, 0.6028, 0.123], ["O", 0.2818, 0.7713, 0.2609], ["O", 0.2331, 0.3596, 0.7485], ["Hf", 0.1903, 0.9447, 0.6331], ["O", 0.4789, 0.7779, 0.5657], ["O", 0.8258, 0.8956, 0.8121], ["Hf", 0.9703, 0.2698, 0.3809], ["O", 0.8133, 0.3858, 0.5738], ["O", 0.2718, 0.5806, 0.8643], ["Hf", 0.1445, 0.2339, 0.6309], ["O", 0.6296, 0.1197, 0.2441], ["O", 0.8865, 0.9795, 0.4547], ["Hf", 0.9459, 0.4289, 0.1259], ["O", 0.1034, 0.0926, 0.7341], ["O", 0.1738, 0.0852, 0.5185], ["O", 0.0612, 0.6541, 0.7876], ["Hf", 0.411, 0.3193, 0.7558], ["O", 0.7688, 0.2218, 0.4051], ["Hf", 0.3366, 0.764, 0.4381], ["Si", 0.523, 0.5019, 0.6118], ["O", 0.3245, 0.1806, 0.8458], ["O", 0.1877, 0.6339, 0.422], ["O", 0.5543, 0.9248, 0.7681], ["O", 0.9247, 0.6131, 0.5], ["O", 0.2352, 0.7768, 0.5998], ["Hf", 0.669, 0.8438, 0.881], ["O", 0.9379, 0.7784, 0.2087], ["O", 0.5058, 0.1774, 0.0093], ["O", 0.641, 0.5748, 0.5556], ["Hf", 0.8496, 0.9237, 0.6365], ["Hf", 0.1208, 0.4854, 0.8053], ["O", 0.3511, 0.9406, 0.4662], ["O", 0.523, 0.351, 0.1598], ["Hf", 0.6383, 0.9741, 0.1381], ["Hf", 0.6775, 0.2898, 0.2439], ["O", 0.3299, 0.998, 0.9822], ["Hf", 0.1927, 0.7397, 0.8927], ["Si", 0.4441, 0.2944, 0.046], ["O", 0.012, 0.1212, 0.3], ["Hf", 0.7699, 0.6875, 0.1553], ["O", 0.6093, 0.9038, 0.4129], ["O", 0.3152, 0.4515, 0.3007], ["Hf", 0.7912, 0.5108, 0.4445], ["O", 0.6342, 0.4368, 0.3408], ["O", 0.0871, 0.5411, 0.2096], ["O", 0.1759, 0.8968, 0.822], ["O", 0.0017, 0.3519, 0.7392], ["O", 0.363, 0.008, 0.6888], ["Hf", 0.453, 0.5925, 0.929], ["Hf", 0.497, 0.5247, 0.2468], ["O", 0.5989, 0.6845, 0.8742], ["Hf", 0.6531, 0.2198, 0.6059], ["O", 0.7055, 0.0405, 0.5951], ["Hf", 0.6297, 0.7373, 0.4621], ["O", 0.4522, 0.3857, 0.9308], ["Hf", 0.2231, 0.4394, 0.1387], ["Hf", 0.1032, 0.7091, 0.249], ["O", 0.7408, 0.6573, 0.3366], ["Hf", 0.3149, 0.8704, 0.1119], ["Hf", 0.067, 0.6867, 0.5845], ["Hf", 0.5146, 0.9502, 0.5928], ["O", 0.5335, 0.1179, 0.4911], ["O", 0.0854, 0.4385, 0.9923], ["O", 0.0743, 0.821, 0.3945], ["O", 0.3722, 0.54, 0.0966], ["Hf", 0.9813, 0.9364, 0.299], ["O", 0.7412, 0.7979, 0.5915], ["O", 0.1552, 0.9692, 0.1946], ["Hf", 0.4742, 0.0631, 0.8689], ["O", 0.1389, 0.5277, 0.6201], ["O", 0.3119, 0.1601, 0.2904], ["O", 0.0821, 0.3151, 0.2149], ["O", 0.402, 0.5167, 0.5321], ["Hf", 0.7247, 0.0436, 0.3955], ["O", 0.0927, 0.1328, 0.0198], ["O", 0.1473, 0.7574, 0.0647], ["O", 0.4776, 0.907, 0.1777], ["O", 0.3291, 0.2536, 0.5772], ["O", 0.5366, 0.1851, 0.744], ["O", 0.3702, 0.7595, 0.9686], ["O", 0.8612, 0.5653, 0.0815], ["Si", 0.8892, 0.3014, 0.6616], ["O", 0.6207, 0.999, 0.9643], ["O", 0.9586, 0.2136, 0.5651], ["O", 0.713, 0.8239, 0.0642], ["O", 0.2971, 0.2852, 0.0894], ["O", 0.017, 0.8559, 0.6311]]}, "run_times": ["r²SCAN and HSE06 on the channel's crystal in our DFT code (8 atoms): 49 s on 16 vCPUs (AMD EPYC).", "melt, quench and vibrations of the glass with PET-MAD, 6 runs (99 atoms): 1,576 to 2,757 s each on 4 vCPUs (AMD EPYC).", "r²SCAN relaxation of the glass in our DFT code, 6 runs (99 atoms): 158 to 299 s each on 16 vCPUs (AMD EPYC, Intel Xeon).", "levels of the glass in our DFT code, once with HSE06 and twice with dielectric-dependent PBE0, 6 runs (99 atoms): 419 to 753 s each on 16 vCPUs (AMD EPYC, Intel Xeon).", "melt and quench of the insulator on the channel with PET-MAD, 10 runs (220 atoms): 624 to 1,496 s each on 16 vCPUs (AMD EPYC, Intel Xeon).", "r²SCAN relaxation of the stack in our DFT code, 10 runs (220 atoms): 265 to 751 s each on 16 vCPUs (AMD EPYC, Intel Xeon)."]}